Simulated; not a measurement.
{"formula": "BiIn2Se4", "space_group": "P4/nnc", "property": "dielectric response", "method": {"name": "r²SCAN perturbation theory for the field, and r²SCAN+rVV10 finite displacements for the vibrations, at 0 K", "program": "dft", "known_error": "In our tests of r²SCAN on salts of Pb or Bi, without spin–orbit coupling, the static permittivity was typically 17% from the measured one and up to 68% (12 crystals), and no electronic permittivity under 10 was compared with a measurement."}, "notes": ["The indices and the reflectance, at normal incidence, hold well below the gap and above the vibrations, and the polarisability is by Clausius and Mossotti's relation. A single permittivity is a mean over directions, and the single index and the reflectance follow from the mean electronic permittivity. The principal indices are listed lowest first, and the birefringence is their spread.", "Tensors have x along a and y in the plane of a and b, and a Born tensor is that of the atom at its site's listed position, with a row for each direction of the field. An element's sites are numbered in the structure's order.", "The listed frequencies are harmonic, at Γ and transverse, with each degenerate set given once. Stability away from Γ wasn't calculated.", "The remaining notes are on the crystal's structure and ground state.", "Without spin–orbit coupling, the gap in r²SCAN+rVV10 of a compound of Pb, Bi or Po can be far wider than the real one, as it is in PbTe and Bi₂Te₃.", "With spin–orbit coupling a gap in r²SCAN+rVV10 is usually too narrow, so it needn't be nearer the real one than the gap without."], "caution": "The crystal's structure or ground state is in some doubt; see the notes after the results.", "values": {"static_permittivity": 16.7, "electronic_permittivity": 7.87, "ionic_permittivity": 8.79, "refractive_index": 2.8, "principal_refractive_indices": [2.773, 2.82, 2.82], "birefringence": 0.047, "reflectance_below_the_gap": 0.225, "electronic_polarisability_Å3_per_formula_unit": 34.7, "static_permittivity_tensor": [[19.7, 0, 0], [0, 19.7, 0], [0, 0, 10.6]], "electronic_permittivity_tensor": [[7.95, 0, 0], [0, 7.95, 0], [0, 0, 7.69]], "born_charges_e": [{"site": "Bi", "mean": 3.29, "tensor": [[4.73, 1.19, 0], [-1.19, 4.73, 0], [0, 0, 0.42]]}, {"site": "In1", "mean": 2.82, "tensor": [[3.55, 0, 0], [0, 1.54, 0], [0, 0, 3.36]]}, {"site": "In2", "mean": 3.02, "tensor": [[2.56, -0.96, 0], [0.96, 2.56, 0], [0, 0, 3.94]]}, {"site": "Se", "mean": -2.28, "tensor": [[-1.32, 0.02, -0.07], [-0.2, -3.6, 0.13], [-0.03, 0.21, -1.93]]}], "infrared_active_frequencies_cm-1": [34, 36, 51, 52, 68, 74, 103, 114, 117, 139, 172, 179, 185, 199, 207, 245], "permittivity_that_each_adds": [0.68, 0.01, 0.0, 0.49, 0.03, 0.22, 5.23, 0.26, 0.0, 0.0, 0.0, 0.0, 0.97, 0.87, 0.0, 0.0], "other_optical_frequencies_cm-1": [24, 40, 42, 48, 53, 55, 57, 75, 79, 81, 90, 92, 105, 107, 108, 112, 116, 119, 121, 124, 127, 127, 133, 135, 154, 162, 173, 174, 176, 177, 177, 180, 189, 191, 192, 207, 217, 221, 225, 233, 233, 244], "highest_polar_longitudinal_frequency_cm-1": 245}, "structure": {"origin_choice": 2, "cell": {"a": 7.837, "c": 13.611}, "sites": [["Bi", "4e", 0.25, 0.25, 0.1322], ["In", "4c", 0.25, 0.75, 0.75], ["In", "4d", 0.25, 0.75, 0], ["Se", "16k", 0.064, 0.5789, 0.1257]], "relaxed_in": "r²SCAN+rVV10", "starting_structure": "a guess, made by putting other elements into another crystal's structure, and relaxing or resizing it with learned potentials"}, "ground_state": {"method": "r²SCAN+rVV10", "program": "dft", "energy_above_hull_meV_per_atom": 0, "magnetic_order": "none"}, "notes_on_the_results": {"notes": ["Of the 8.79 that the ions add to the mean permittivity, 5.23 comes from the vibration at 103 cm⁻¹ (kinetic energy 70% Se and 25% Bi), 0.97 from that at 185 cm⁻¹ (56% In and 44% Se) and 0.87 from that at 199 cm⁻¹ (59% Se and 39% In). The lowest vibration that adds 0.1 or more is at 34 cm⁻¹ (48% In, 32% Se and 19% Bi), and adds 0.68. The polar vibrations' mean frequency, weighted by what each adds and taken over inverse squares, is 80 cm⁻¹.", "The lowest optical vibration's kinetic energy is 38% Bi, 36% Se and 26% In, and the highest one's 58% In and 42% Se.", "The structure's symmetry forbids piezoelectricity.", "The remaining notes are on the crystal's structure and ground state.", "The ground state's band edges weren't searched for again with spin–orbit coupling, so its gap with that may be too wide."]}, "run_times": {"this_property": ["r²SCAN+rVV10 finite-difference Γ-point phonons with their ground state (28 atoms, 16 k-points): 2.5 min on 16 vCPUs (AMD EPYC).", "r²SCAN DFPT permittivity and Born charges with their ground state (28 atoms, 16 k-points, further k-points of its own for the field's response): 43 s on 16 vCPUs (AMD EPYC).", "Together these used 52 vCPU-minutes."]}}